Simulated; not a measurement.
{"formula": "InSb0.978N0.022", "space_group": "F-43m", "property": "random alloy", "of": {"alloy": "InSb1-xNx", "x": 0.022}, "method": {"name": "r²SCAN+rVV10 on a special quasirandom cell of 90 atoms, at 0 K and without the entropy of mixing; the gap is HSE06's without spin–orbit coupling, self-consistent on one k-point, plus what a dense mesh adds in the end members, and with degenerate band edges averaged", "program": "The DFT code, and icet 4.0 for the arrangement", "known_error": "In our tests on 14 alloys of tetrahedral semiconductors, the gap (with spin–orbit coupling, where that was calculated) was on average 0.2 eV narrower than the measured one (mostly at low temperature)."}, "notes": ["In our tests two codes' mixing energies differed by up to 1.3 meV per atom, which here would be 0.12 eV in the interaction parameter.", "The cell holds a single N atom, so it shows an isolated impurity and no clusters.", "The distances are means over each shared site's 4 nearest atoms.", "The formation energy is relative to fcc In, rhombohedral Sb and N₂ molecules.", "Our list of phases has no other structure of this formula, so none was compared."], "structure": {"cell": {"a": 6.483}, "sites": [["In", "4a", 0, 0, 0], [{"Sb": 0.978, "N": 0.022}, "4c", 0.25, 0.25, 0.25]], "relaxed_in": "r²SCAN+rVV10", "starting_structure": "one between the relaxed InSb and InN, both begun in the structure of InSb, which is a measured one from the Crystallography Open Database"}, "values": {"band_gap_eV": 0.14, "band_gap_with_spin_orbit_eV": 0, "gap_type": "direct", "valence_top_at": "Γ", "conduction_bottom_at": "Γ", "bowing_at_this_x_eV": 10.46, "bowing_with_spin_orbit_eV": 10.13, "end_members_gaps_in_this_structure_eV": {"InSb": 0.37, "InN": 0.5}, "mixing_energy_meV_per_atom": 16.5, "interaction_parameter_eV_per_shared_site": 1.519, "formation_energy_eV_per_atom": -0.183, "density_g_per_cm3": 5.71, "volume_Å3_per_atom": 34.06, "volume_above_vegards_law_percent": -0.2, "mean_nearest_neighbour_distances_Å": {"In–Sb": 2.82, "In–N": 2.25}}, "ground_state": {"method": "r²SCAN+rVV10", "program": "dft", "energy_above_hull_meV_per_atom": 16}, "notes_on_the_results": {"notes": ["The gap with spin–orbit coupling is HSE06's, less the 0.22 eV by which the coupling raises the valence top in r²SCAN+rVV10 in this cell.", "With the coupling the bands are inverted, the s-like level lying 0.08 eV below the p-like top.", "The structure is the supercell's average, in InSb's symmetry, and the atoms lie up to 0.56 Å from its sites. A learned potential took the relaxation's first steps, and DFT finished it."]}, "run_times": {"this_property": ["The learned potential PET-MAD, first guess at the structure, which DFT may not use, 2 runs (2 atoms): 9 to 12 s each on 4 vCPUs.", "r²SCAN+rVV10 single point, 10 runs (2 atoms): from 4 s (12×12×12 k-mesh, light settings) to 16 s (5×5×5 k-mesh, spin-polarised) on 4 vCPUs, summing to 77 s.", "r²SCAN+rVV10 relaxation, 3 runs (2 atoms): from 8 s (14×14×14 k-mesh, 5 steps) to 10 s (11×11×11 k-mesh, 4 steps) on 4 vCPUs, summing to 27 s.", "r²SCAN+rVV10 relaxation (90 atoms, 2×2×2 k-mesh, 5 steps): 3.6 min on 16 vCPUs (AMD EPYC).", "r²SCAN+rVV10 single point with band energies, 8 runs (2 atoms): from 3 s (11×11×11 k-mesh, bands at 2 k-points) to 13 s (7×7×7 k-mesh, bands at 72 k-points) on 4 vCPUs, summing to 54 s.", "r²SCAN+rVV10 single point with band energies (90 atoms, 1 k-point, bands at 1 k-point): 37 s on 16 vCPUs (AMD EPYC).", "r²SCAN+rVV10+SOC single point with band energies, 3 runs (2 atoms): from 5 s (45 k-points, bands at 1 k-point) to 14 s (6×6×6 k-mesh, bands at 7 k-points) on 4 vCPUs, summing to 27 s.", "r²SCAN+rVV10+SOC single point with band energies (90 atoms, 1 k-point, bands at 1 k-point): 2.2 min on 16 vCPUs (AMD EPYC).", "The learned potential PET-MAD, relaxations of the shaken end members, with the choice of their supercell (90 atoms): 29 s on 4 vCPUs (Intel Xeon).", "HSE06 single point with band energies, 4 runs (2 atoms, bands at 1 k-point): from 8 s (45 k-points) to 14 s (6×6×6 k-mesh) on 16 vCPUs (AMD EPYC), summing to 42 s.", "icet and the learned potential PET-MAD, search for a special quasirandom structure, and its relaxation to start DFT from (90 atoms): 26 s on 4 vCPUs (Intel Xeon).", "HSE06 single point with unfolded bands (90 atoms, 1 k-point, bands at 1 k-point): 50 min on 32 vCPUs (AMD EPYC).", "Together these used 29 vCPU-hours.", "Of these, the runs added for a random alloy's supercell (methods run: a learned potential, r²SCAN+rVV10, HSE06, r²SCAN+rVV10+SOC) used 29 vCPU-hours.", "A calculation may also rest on runs that weren't added for it.", "Its runs, timed or not, include those on its pure end members."]}}